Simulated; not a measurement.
{"formula": "SrCu3Sn4O12", "space_group": "Im-3", "property": "Mössbauer parameters", "of": {"nucleus": "119Sn"}, "method": {"name": "r²SCAN", "program": "dft", "known_error": "In our tests its isomer shifts missed 27 measured ones by 0.12 mm/s on average, and its splittings were typically a quarter off, and too large for tin(II)."}, "notes": ["The parameters are for atoms at rest. Velocities are for the γ ray of 23.87 keV. The splitting has the sign of eQVzz, for the excited level's tabulated quadrupole moment Q of −132 mb (Stone, IAEA, INDC(NDS)-0833, 2021).", "The hyperfine field rests on the calculated magnetic order, leaves out its orbital and dipolar parts, and isn't given as a value. At Sb in Pd₂MnSb it was 15% too large (Phys. Rev. C 13, OSTI 7362589).", "The isomer shift is against CaSnO₃ or SnO₂, from the density at the nucleus by a straight line that is fitted to the measured shifts of 27 sites. How well it ranks similar crystals hasn't been tested.", "Spin–orbit coupling is left out, which can move the gradients at and beside Sn. In our tests it moved some heavy elements' by next to nothing, and Bi's in Bi₂Se₃ by over half.", "The gradients are those of the magnetic state, whose order, uneven filling of the orbitals or slight distortion can give a site a gradient or an asymmetry that the structure's symmetry forbids.", "The remaining notes are on the crystal's structure and ground state.", "r²SCAN can choose the wrong magnetic order, or give one to a crystal that really has none."], "caution": "The crystal's structure or ground state is in some doubt; see the notes after the results.", "structure": {"cell": {"a": 7.695}, "sites": [["Sr", "2a", 0, 0, 0], ["Cu", "6b", 0, 0.5, 0.5], ["Sn", "8c", 0.25, 0.25, 0.25], ["O", "24g", 0, 0.1726, 0.3097]], "relaxed_in": "r²SCAN", "starting_structure": "a calculated one from the Materials Project"}, "values": {"sites": {"Sn": {"isomer_shift_mm_per_s": 0.09, "quadrupole_splitting_mm_per_s": 0.06, "Vzz_1e21_V_per_m2": -0.67, "asymmetry": 0, "Vzz_axis": "along ⟨111⟩", "contact_hyperfine_field_T": null}}}, "ground_state": {"method": "r²SCAN", "program": "dft", "energy_above_hull_meV_per_atom": 23, "magnetic_order": "ferromagnetic"}, "notes_on_the_results": {"notes": ["At Sn the calculation gives a contact hyperfine field of −1.2 T, counted as positive along the crystal's net spin moment.", "By Löwdin's projections, Sn's valence shell holds 0.80 s and 1.51 p electrons, of which the p orbital along the axis of Vzz holds 0.51 electrons, and the two across it 0.50 each on average. These counts move charge from anions to cations, so they compare only between sites with like neighbours, and to about 0.03 electron. In our tests an imbalance of under 0.2 electron followed the gradient poorly. In a few test crystals an s electron was worth about +3.6 mm/s of shift, and a p electron −0.4.", "The remaining notes are on the crystal's structure and ground state.", "Without a U, the gap in r²SCAN of a compound with moments on an open d shell can be several times too narrow."]}, "run_times": {"this_property": ["r²SCAN single point with electric field gradients (20 atoms, 6×6×6 k-mesh, spin-polarised): 13 s on 16 vCPUs (AMD EPYC).", "r²SCAN single point (20 atoms, 6×6×6 k-mesh, spin-polarised): 16 s on 16 vCPUs (AMD EPYC).", "Together these used 7.7 vCPU-minutes."]}}